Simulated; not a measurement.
{"formula": "K2Ge(IO3)6", "space_group": "R-3", "property": "spin–orbit splittings at the band edges", "method": {"name": "r²SCAN with spin–orbit coupling", "program": "dft", "known_error": "In our tests on 11 semiconductors with no atom heavier than tellurium, r²SCAN's split-off energies were typically 5% under the measured ones (in Carrier and Wei, arXiv:cond-mat/0403409), while its gaps are usually too narrow, and its spin splittings have had only one test against measurement (Sakano et al., arXiv:1205.3005)."}, "notes": ["The bands, and so the gap, were made self-consistent with spin–orbit coupling, with no atom moved.", "The crystal has an inversion, which with time reversal keeps every level twofold, so no band's spins are split.", "Coordinates of k are in the reciprocal axes of the conventional cell.", "The remaining notes are on the crystal's structure and ground state.", "The gap in r²SCAN is typically 20 to 30% too narrow, by our tests."], "structure": {"cell": {"a": 11.167, "c": 11.394}, "sites": [["K", "6c", 0, 0, 0.3244], ["Ge", "3a", 0, 0, 0], ["I", "18f", 0.0208, 0.4104, 0.7742], ["O", "18f", 0.0532, 0.5716, 0.3611], ["O", "18f", 0.0641, 0.5362, 0.1205], ["O", "18f", 0.0794, 0.1556, 0.1013]], "relaxed_in": "r²SCAN", "starting_structure": "a measured one from the Crystallography Open Database"}, "values": {"r²SCAN_gap_without_the_coupling_eV": 3.66, "r²SCAN_gap_with_the_coupling_eV": 3.61, "valence_top_at": "near k = (0.25, 0.33, 0.04)", "conduction_bottom_at": "zone-boundary point k = (0, 1, 0.5)", "valence_spin_splitting_meV": 0, "valence_spin_splitting_coefficient_α_eV_Å": 0, "conduction_spin_splitting_meV": 0, "conduction_spin_splitting_coefficient_α_eV_Å": 0}, "ground_state": {"method": "r²SCAN", "program": "dft", "energy_above_hull_meV_per_atom": 0, "magnetic_order": "none"}, "notes_on_the_results": {"notes": ["Without the coupling, neither edge is a threefold level that lies clear of the other bands, so no split-off energy is given."]}, "run_times": {"this_property": ["r²SCAN+SOC single point with band energies (27 atoms, 3×3×3 k-mesh, with a search for the band edges over many further k-points): 20 s on 16 vCPUs (AMD EPYC)."]}}